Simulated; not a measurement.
{"formula": "CaPdPtGa5", "space_group": "Imm2", "property": "electric field gradients and quadrupole couplings", "method": {"name": "r²SCAN", "program": "our DFT code", "known_error": "These runs use's own PAW data, which differ from the ground state's."}, "notes": ["The gradients are for atoms at rest. Vzz is the tensor's principal value of largest size. A coupling is the size of eQVzz/h, for the isotope's tabulated quadrupole moment Q (Stone, IAEA, INDC(NDS)-0833, 2021). A site's number counts its element's sites in the structure's order.", "Spin–orbit coupling is left out, which can move the gradients at and beside Pt. In our tests it moved some heavy elements' by next to nothing, and Bi's in Bi₂Se₃ by over half.", "We haven't compared a gradient at Pt with measurement, so the known error doesn't cover it."], "caution": "Some of these results are doubtful; see the notes after them.", "structure": {"cell": {"a": 3.989, "b": 7.307, "c": 9.935}, "sites": [["Ca", "2a", 0, 0, 0], ["Pd", "2b", 0, 0.5, 0.2415], ["Pt", "2b", 0, 0.5, 0.7536], ["Ga", "2b", 0, 0.5, 0.999], ["Ga", "4d", 0, 0.1938, 0.6394], ["Ga", "4d", 0, 0.1947, 0.3525]], "relaxed_in": "r²SCAN", "starting_structure": "a calculated one from the Open Quantum Materials Database"}, "values": {"sites": {"Ca": {"Vzz_1e21_V_per_m2": 3.09, "asymmetry": 0.19, "isotope": "43Ca", "quadrupole_coupling_size_MHz": 3.05, "highest_NQR_line_MHz": 0.651}, "Pd": {"Vzz_1e21_V_per_m2": -2.2, "asymmetry": 0.94, "isotope": "105Pd", "quadrupole_coupling_size_MHz": 35.0, "highest_NQR_line_MHz": 9.36}, "Pt": {"Vzz_1e21_V_per_m2": 7.59, "asymmetry": 0.73, "Vzz_axis": "along a"}, "Ga1": {"Vzz_1e21_V_per_m2": -12.1, "asymmetry": 0.22, "isotope": "69Ga", "quadrupole_coupling_size_MHz": 50.1, "highest_NQR_line_MHz": 25.2}, "Ga2": {"Vzz_1e21_V_per_m2": -5.23, "asymmetry": 0.15, "isotope": "69Ga", "quadrupole_coupling_size_MHz": 21.6, "highest_NQR_line_MHz": 10.9}, "Ga3": {"Vzz_1e21_V_per_m2": -4.73, "asymmetry": 0.36, "isotope": "69Ga", "quadrupole_coupling_size_MHz": 19.5, "highest_NQR_line_MHz": 9.97}}}, "ground_state": {"method": "r²SCAN", "program": "our DFT code", "energy_above_hull_meV_per_atom": 58, "magnetic_order": "none"}, "notes_on_the_results": {"notes": ["By Löwdin's projections in our DFT code, Pt's d orbitals hold 8.99 electrons, and dxy + dx²−y² − (dxz + dyz)/2 − dz² is −0.04, with z along the axis of Vzz. These counts move charge from anions to cations, so they compare only between sites with like neighbours, and to about 0.03 electron. A positive imbalance makes Vzz more positive, but uneven p orbitals, which aren't counted, often outweigh it.", "The gradient at Pd and Pt is what is left of large parts that cancel. In our repeats of gradients over 0.3 × 10²¹ V/m² that passed our other checks, our DFT code's and VASP's sizes differed by over a quarter at 3 of 36 sites of Pd.", "At Ca, Pd, Ga1, Ga2 and Ga3, a coarser mesh of k-points may change the gradient by up to a quarter, or by 0.04 × 10²¹ V/m² where it is small.", "Where the asymmetry is near 1, Vzz's sign and axis say little."]}, "run_times": {"this_property": ["Our DFT code, r²SCAN single point with electric field gradients (8 atoms, 3,600 k-points): 6.4 min on 4 vCPUs (Intel Xeon).", "Our DFT code, r²SCAN single point with electric field gradients on a coarser k-mesh as a check (8 atoms, 1,536 k-points): 1.9 min on 4 vCPUs (Intel Xeon).", "Our DFT code, r²SCAN single point (8 atoms, 640 k-points): 46 s on 4 vCPUs (AMD EPYC).", "Together these used 36 vCPU-minutes."]}}